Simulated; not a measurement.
{"formula": "Hg2ZnS3", "space_group": "P3m1", "property": "Seebeck coefficient against doping and temperature", "of": {"carriers": "electrons"}, "method": {"name": "Boltzmann equation at a constant relaxation time, on r²SCAN's bands with spin–orbit coupling", "program": "The DFT code and BoltzTraP2 26.3.1", "known_error": "In our tests on 18 doped crystals with gaps under 1 eV in r²SCAN, it missed 76 measured coefficients by 24 μV/K in the median, and nine in ten by under 100. Our checks add no k-points between the lines that a note describes, so a value can occasionally be off by several times what they show, above all where many bands cross near an edge, as in a supercell."}, "notes": ["The undoped values hang on the gap, and the coefficient above all on the assumption that electrons and holes have the same relaxation time. At 300 K they hold only for a perfect crystal, since a real one's defects can outnumber so few carriers.", "Each mass is that of one parabolic band with as many electrons and the same conductivity or Seebeck coefficient. Those are of the electrons alone, and count the undoped crystal's own among them.", "The values without an axis are for grains of all orientations side by side.", "While one sign of carrier conducts, the coefficient depends on how the relaxation time changes with energy, and not on its length. The second set of values has scattering in proportion to the density of states, which in doped crystals missed measurements by more, nearly always falling short, and sometimes had the wrong sign.", "The highest power factor is sought among the dopings of 10¹⁷ to 10²¹ per cm³ that give the coefficient the carriers' own sign, and leave the Fermi level within 0.5 eV of the gap.", "Doping only moves the Fermi level in the static crystal's bands, which is crude at 10²¹ per cm³. Phonon drag and polarons are left out, and whether the crystal can be so doped or so heated isn't calculated."], "caution": "Some of these results are doubtful; see the notes after them.", "structure": {"cell": {"a": 4.041, "c": 10.07}, "sites": [["Hg", "1a", 0, 0, 0], ["Hg", "1b", "1/3", "2/3", 0.3522], ["Zn", "1c", "2/3", "1/3", 0.67], ["S", "1a", 0, 0, 0.2503], ["S", "1b", "1/3", "2/3", 0.6041], ["S", "1c", "2/3", "1/3", 0.9]], "relaxed_in": "r²SCAN", "starting_structure": "a calculated one from the Alexandria database"}, "values": {"net_doping_per_cm3": [1e+18, 1e+19, 1e+20, 1e+21], "seebeck_coefficient_microvolt_per_K": {"300 K": [-163, -55, null, null], "600 K": [-231, -107, null, null], "900 K": [-168, -146, null, null]}, "seebeck_coefficient_with_scattering_by_density_of_states_microvolt_per_K": {"300 K": [-107, -15, null, null], "600 K": [-173, -43, null, null], "900 K": [-147, -73, null, null]}, "seebeck_coefficient_by_axis_microvolt_per_K": {"a": {"300 K": [-161, -54, null, null], "600 K": [-224, -105, null, null], "900 K": [-148, -142, null, null]}, "c": {"300 K": [-167, -58, null, null], "600 K": [-246, -112, null, null], "900 K": [-216, -156, null, null]}}, "conductivity_over_relaxation_time_1e18_per_ohm_m_s": {"300 K": [0.34, 2.5, null, null], "600 K": [0.34, 2.3, null, null], "900 K": [0.83, 2.2, null, null]}, "conductivity_over_relaxation_time_by_axis_1e18_per_ohm_m_s": {"a": {"300 K": [0.37, 2.5, null, null], "600 K": [0.36, 2.4, null, null], "900 K": [0.88, 2.2, null, null]}, "c": {"300 K": [0.3, 2.3, null, null], "600 K": [0.31, 2.2, null, null], "900 K": [0.74, 2.1, null, null]}}, "undoped_seebeck_coefficient_microvolt_per_K": {"300 K": -472, "600 K": -229, "900 K": -158}, "undoped_seebeck_coefficient_with_scattering_by_density_of_states_microvolt_per_K": {"300 K": -543, "600 K": -246, "900 K": -158}, "undoped_seebeck_coefficient_by_axis_microvolt_per_K": {"a": {"300 K": -441, "600 K": -203, "900 K": -133}, "c": {"300 K": -555, "600 K": -294, "900 K": -220}}, "undoped_conductivity_over_relaxation_time_1e18_per_ohm_m_s": {"300 K": 0.0019, "600 K": 0.15, "900 K": 0.73}, "undoped_conductivity_over_relaxation_time_by_axis_1e18_per_ohm_m_s": {"a": {"300 K": 0.0021, "600 K": 0.16, "900 K": 0.78}, "c": {"300 K": 0.0016, "600 K": 0.13, "900 K": 0.64}}, "undoped_carriers_of_each_sign_per_cm3": {"300 K": 4700000000000000.0, "600 K": 4.6e+17, "900 K": 2.8e+18}, "fermi_level_above_the_conduction_band_bottom_eV": {"300 K": [0.04, 0.19, null, null], "600 K": [0.0, 0.17, null, null], "900 K": [0.02, 0.14, null, null]}, "conductivity_mass_in_electron_masses": {"300 K": [0.082, 0.12, null, null], "600 K": [0.098, 0.12, null, null], "900 K": [0.12, 0.14, null, null]}, "seebeck_mass_in_electron_masses": {"300 K": [0.069, 0.086, null, null], "600 K": [0.077, 0.091, null, null], "900 K": [0.09, 0.099, null, null]}, "highest_power_factor_over_relaxation_time_1e10_W_per_m_K2_s": {"300 K": 0.94, "600 K": 2.7, "900 K": 5.0}, "doping_at_that_power_factor_per_cm3": {"300 K": 2e+18, "600 K": 7e+18, "900 K": 3e+19}, "seebeck_coefficient_at_that_power_factor_microvolt_per_K": {"300 K": -131, "600 K": -122, "900 K": -106}, "gap_of_these_bands_eV": 0.35}, "ground_state": {"method": "r²SCAN", "program": "dft", "energy_above_hull_meV_per_atom": 55, "magnetic_order": "none"}, "notes_on_the_results": {"notes": ["The undoped crystal's own electrons and holes change the coefficient by 10 μV/K or more up to 10¹⁸ per cm³ at 600 K and up to 10¹⁸ at 900 K, and the second set's often at heavier doping and lower temperature too. Those values hang on the gap, and on giving electrons and holes the same relaxation time. r²SCAN usually makes a gap too narrow. HSE06 gives these bands a gap of 0.97 eV.", "The bands have a gap of 0.35 eV, against a gap of 0.38 eV without spin–orbit coupling.", "Within 0.3 eV of their bottom, the conduction bands have minima at Γ (one valley).", "The sums count the calculated bands' states within 1.2 eV of the band edges, with BoltzTraP2's limit on the Fermi function's argument (fd._FD_XMAX) set to 60. For the second set, our script finds the mean squared velocity at each energy in bins of 0.005 meV, on up to eight randomly shifted k-meshes.", "BoltzTraP2 interpolated the bands from 362 k-points that symmetry leaves distinct, and misses further points near the edges by about 1 meV. The crystal's lattice planes lie up to 10.1 Å apart, so each k-point near a band edge was put on a line of 12 across the zone, at right angles to those planes. As a check, the sums were repeated with lines of half as many, and with a Fourier series that is smoother from one line to the next, each time with other random shifts. That changes the given tables of Seebeck coefficients and conductivities by 4% or less, with a coefficient's size taken as at least 86 μV/K and at most 500.", "A null Seebeck coefficient at one doping is where the Fermi level would lie over 0.5 eV beyond the gap, which wasn't calculated.", "The remaining notes are on the crystal's structure and ground state.", "In r²SCAN, a gap as narrow as this crystal's is often half the real one, or less."]}, "run_times": {"this_property": ["r²SCAN+SOC single point with band energies, 3 runs (6 atoms, 144 k-points): from 8 s (bands at 31 k-points) to 10 s (bands at 70 k-points) on 16 vCPUs (AMD EPYC), summing to 26 s.", "r²SCAN+SOC single point with band energies (6 atoms, 144 k-points, bands at 16 k-points): 36 s on 4 vCPUs (Intel Xeon).", "r²SCAN+SOC single point with band energies (6 atoms, 144 k-points, bands at 218 k-points): 2.0 min on 4 vCPUs (Intel Xeon).", "BoltzTraP2, band interpolation and Boltzmann transport, 3 runs (6 atoms, 12 bands): from 16 s to 25 s (both of those: 362 irreducible k-points) on 4 vCPUs (AMD EPYC), summing to 63 s.", "BoltzTraP2, band interpolation and search for valleys (6 atoms, 12 bands, 150 irreducible k-points): 11 s on 4 vCPUs (Intel Xeon).", "Together these used 22 vCPU-minutes."]}}